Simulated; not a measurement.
{"material": "amorphous Zr₅₁La₂₆Ti₁₂Si₁₁ oxide", "nominal_atomic_percent": {"La": 9.06, "O": 65.16, "Si": 3.83, "Ti": 4.18, "Zr": 17.77}, "how_its_cells_were_made": "The learned potential PET-MAD-S 1.6 cooled 6 melts of about 101 atoms (starting temperature 3600 to 4300 K) at 79 to 96 K/ps, with its pressure corrected to DFT's, to 45% of their starting temperature, and then to 300 K in a few ps. VASP, in r²SCAN+rVV10 without spin, then relaxed each glass's atoms and volume at 0 K. Springs kept the hot anions from pairing. So fast a quench leaves more disorder than a real glass has, and the composition may really crystallise or unmix.", "cell": "Number 3 of 6. One cell's values scatter about the glass's.", "atoms_in_the_cell": {"La": 10, "O": 67, "Si": 4, "Ti": 4, "Zr": 18}, "structure": {"method": "A learned potential's quench, last relaxed in r²SCAN+rVV10 by our DFT code.", "cubic_cell_side_angstrom": 11.097, "positions_angstrom": {"La": [[4.47, 1.81, 8.96], [1.41, 6.55, 5.87], [1.12, 2.97, 0.18], [3.23, 5.94, 9.34], [10.25, 9.61, 5.4], [5.13, 0.03, 4.67], [8.98, 5.25, 0.9], [7.23, 5.66, 8.61], [3.33, 9.73, 11.02], [1.33, 1.65, 3.63]], "O": [[5.31, 4.73, 4.22], [3.57, 0.82, 3.14], [11.01, 10.48, 7.46], [5.27, 2.93, 2.21], [11.1, 1.12, 1.58], [2.73, 2.87, 1.93], [9.46, 8.61, 3.52], [5.55, 1.19, 6.89], [5.43, 10.42, 9.33], [5.6, 1.81, 0.02], [8.21, 5.58, 3.76], [8.23, 9.5, 6.75], [9.15, 5.11, 7.45], [0.26, 3.81, 2.29], [8.98, 7.64, 1.18], [3.3, 4.8, 6.97], [0.01, 6.3, 1.74], [2.26, 2.34, 8.07], [4.96, 10.82, 1.19], [2.19, 5.64, 3.02], [1.66, 8.91, 6.36], [6.78, 5.0, 1.72], [8.87, 3.58, 5.21], [0.67, 4.55, 6.99], [4.32, 5.26, 1.12], [10.54, 8.99, 9.92], [6.23, 7.66, 2.7], [3.73, 6.73, 4.98], [3.74, 7.97, 1.52], [5.04, 6.71, 7.77], [3.45, 9.38, 4.41], [4.79, 7.69, 10.28], [7.39, 11.05, 2.3], [10.29, 7.35, 6.06], [6.96, 9.37, 4.53], [9.76, 1.02, 4.32], [6.94, 9.08, 0.51], [1.15, 9.48, 1.03], [8.54, 1.22, 0.26], [6.3, 3.83, 6.8], [7.11, 6.47, 10.8], [1.42, 4.78, 9.9], [10.85, 1.37, 9.97], [7.11, 1.45, 9.04], [5.74, 9.32, 6.81], [2.6, 3.46, 4.74], [3.07, 8.61, 8.79], [0.54, 2.06, 6.04], [9.42, 6.52, 9.7], [7.21, 7.01, 6.03], [7.57, 3.84, 10.32], [7.95, 1.36, 6.51], [1.5, 10.69, 9.51], [1.11, 8.01, 3.59], [6.4, 2.24, 4.65], [8.2, 10.33, 9.66], [9.89, 2.16, 7.83], [1.1, 10.62, 4.5], [8.44, 2.94, 2.31], [7.0, 8.18, 8.82], [0.99, 6.91, 8.33], [11.0, 5.44, 4.35], [3.1, 0.16, 6.14], [4.79, 4.1, 9.68], [3.04, 1.21, 11.07], [9.62, 10.04, 1.34], [10.13, 3.91, 10.23]], "Si": [[7.03, 8.64, 5.99], [0.58, 5.27, 2.88], [2.33, 10.07, 5.41], [6.59, 2.31, 6.26]], "Ti": [[5.18, 8.44, 8.63], [1.95, 3.39, 6.52], [4.16, 1.42, 1.48], [9.61, 2.13, 5.86]], "Zr": [[10.83, 8.32, 2.05], [7.71, 8.97, 2.51], [10.98, 10.69, 11.08], [3.05, 7.74, 3.3], [7.12, 10.77, 8.01], [3.75, 4.22, 2.96], [5.62, 6.94, 1.01], [0.58, 1.11, 8.09], [6.79, 0.03, 0.09], [8.51, 8.32, 10.34], [10.78, 5.33, 8.8], [4.92, 5.55, 6.04], [1.06, 8.98, 8.44], [9.18, 5.8, 5.48], [5.83, 3.83, 0.32], [8.87, 2.32, 9.69], [9.13, 1.08, 2.28], [7.14, 3.91, 3.5]]}}, "density": {"method": "The volume that VASP's r²SCAN+rVV10 gave after the learned potential's quench.", "known_error": "It was 4% from the measured density (root mean square) in 45 oxide glasses and dense films.", "g_per_cm3": 5.35}, "thermal_conductivity": {"method": "Calculated by the harmonic theory of Allen and Feldman, in r²SCAN+rVV10 without spin, by our plane-wave PAW DFT code. That relaxed the cell's atoms again at its volume, to 0.003 eV/Å, and found its force constants by perturbation theory, at 500 eV and Γ. They were interpolated to 4×4×4 wavevectors, with the long-ranged forces of the Born charges. A mode's diffusivity sums its couplings to the others by the heat flux, and we gave that sum's delta function a Gaussian's standard deviation of 1.1 meV, which is four spacings of the lower half of the modes. The modes have Bose–Einstein statistics, and the structure is frozen at every temperature. Anharmonicity, the long free paths of sound waves, any electrons' heat and a film's interfaces are left out.", "known_error": "It usually reads low, and it failed its check on films. For about 55 bulk oxide glasses at room temperature, it gave a median 0.8 of the measured value, and 0.65 to 1.1 for eight in ten. About a quarter of those were measured as diffusivities, which we multiplied by our own heat capacities. For 19 oxide and nitride films the median was 0.8 too, but that range was 0.5 to 1.6, and it predicted the changes between one laboratory's films no better than assuming none. In–Zn and In–Ga–Zn oxides read 0.45 to 0.75, and no oxide of Hf or Zr could be checked. Other temperatures are nearly unchecked, and the cold values can be much lower still, as Si₃N₄'s was at 100 K.", "at_300_k_w_per_m_k": 0.862, "along_x_y_and_z_at_300_k_w_per_m_k": [0.875, 0.869, 0.843], "by_temperature_w_per_m_k": {"100 K": 0.437, "150 K": 0.604, "200 K": 0.723, "250 K": 0.805, "300 K": 0.862, "400 K": 0.933, "500 K": 0.972, "600 K": 0.995}}, "dielectric_response": {"method": "Perturbation theory in r²SCAN+rVV10 by our DFT code, on a shifted 2×2×2 mesh, with the ions' part from the harmonic modes at Γ. One soft mode can dominate that part in a cell.", "known_error": "These weren't themselves checked against measurements. In 356 oxide cells both constants were a median 2% above those of a method in VASP, whose static constant erred by about 25% against measured oxides. That one was 1.6 to 1.8 times too high for five of nine films with much La or Zr, and only 0.4 to 0.6 of the four highest measured constants, those of Nb₂O₅, SrTa₂O₆, LaLuO₃ and a bismuth borate.", "electronic_dielectric_constant": 4.39, "static_dielectric_constant": 21.6, "mean_born_charges_e": {"La": 4.23, "O": -2.48, "Si": 3.35, "Ti": 4.74, "Zr": 5.08}}, "run_times": ["r²SCAN+rVV10 relaxation, perturbation theory with a field and Allen–Feldman sums in our DFT code (103 atoms): 443 s on 16 vCPUs (AMD EPYC)."]}